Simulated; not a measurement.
{"formula": "TiPt3", "space_group": "P6_3/mmc", "property": "electric field gradients and quadrupole couplings", "method": {"name": "r²SCAN", "program": "dft", "known_error": "In our tests on 74 crystals, 83 quadrupole couplings of various elements lay typically 10% from the measured ones, and within 25% four times in five, though small ones can be far off."}, "notes": ["The gradients are for atoms at rest. Vzz is the tensor's principal value of largest size. A coupling is the size of eQVzz/h, for the isotope's tabulated quadrupole moment Q (Stone, IAEA, INDC(NDS)-0833, 2021). A site's number counts its element's sites in the structure's order.", "Spin–orbit coupling is left out, which can move the gradients at and beside Pt. In our tests it moved some heavy elements' by next to nothing, and Bi's in Bi₂Se₃ by over half."], "caution": "Some of these results are doubtful; see the notes after them.", "structure": {"cell": {"a": 5.551, "c": 9.039}, "sites": [["Ti", "2a", 0, 0, 0], ["Ti", "2c", "1/3", "2/3", 0.25], ["Pt", "6g", 0.5, 0, 0], ["Pt", "6h", 0.8332, 0.6664, 0.25]], "relaxed_in": "r²SCAN", "starting_structure": "a calculated one from the Materials Project"}, "values": {"sites": {"Ti1": {"Vzz_1e21_V_per_m2": -1.16, "asymmetry": 0.0, "Vzz_axis": "along c", "isotope": "49Ti", "quadrupole_coupling_size_MHz": 6.91, "highest_NQR_line_MHz": 1.48}, "Ti2": {"Vzz_1e21_V_per_m2": -0.12, "asymmetry": 0.0, "Vzz_axis": "along c", "isotope": "49Ti", "quadrupole_coupling_size_MHz": 0.731, "highest_NQR_line_MHz": 0.157}, "Pt1": {"Vzz_1e21_V_per_m2": null}, "Pt2": {"Vzz_1e21_V_per_m2": null}}}, "ground_state": {"method": "r²SCAN", "program": "dft", "energy_above_hull_meV_per_atom": 0, "magnetic_order": "none"}, "notes_on_the_results": {"notes": ["In 10²¹ V/m², Vzz comes out as −10.9 (asymmetry 0.06) at Pt1 and +7.32 (asymmetry 0.22) at Pt2. That isn't given as a value, since it's what is left of large parts that cancel, on which our codes have disagreed."]}, "run_times": {"this_property": ["r²SCAN single point with electric field gradients (16 atoms, 1,008 k-points): 19 s on 16 vCPUs (Intel Xeon).", "r²SCAN single point with electric field gradients (16 atoms, 486 k-points): 21 s on 4 vCPUs (AMD EPYC).", "Together these used 6.5 vCPU-minutes."]}}